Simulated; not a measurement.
{"formula": "SrHAsO4", "space_group": "P2/c", "property": "effective masses", "method": {"name": "r²SCAN without spin–orbit coupling or phonons, as the bare bands' conductivity masses, averaged over each edge's carriers at 300 K", "program": "The DFT code and BoltzTraP2 26.3.1", "known_error": "We have no test on bands as narrow as its holes', whose masses depend strongly on the functional, and whose real carriers often hop as small polarons, while in our tests the electrons' masses of 12 semiconductors were 8% off HSE06's."}, "notes": ["A carrier's mass is the harmonic mean over directions.", "The distance to the next band is the least at one k-point, among the states within 0.1 eV of the edge.", "The remaining notes are on the crystal's structure and ground state.", "The gap in r²SCAN is typically 20 to 30% too narrow, by our tests."], "structure": {"cell": {"a": 4.842, "b": 6.097, "c": 5.928, "beta": 91.49}, "sites": [["Sr", "2e", 0, 0.2419, 0.25], ["H", "2b", 0.5, 0.5, 0], ["As", "2f", 0.5, 0.7842, 0.25], ["O", "4g", 0.2618, 0.0837, 0.5952], ["O", "4g", 0.3144, 0.3948, 0.9172]], "relaxed_in": "r²SCAN", "starting_structure": "a calculated one, made by putting other elements into a structure from the Materials Project or the Crystallography Open Database and relaxing it with the learned potential PET-OMat"}, "values": {"electron_mass_mₑ": 0.47, "electron_masses_by_direction_mₑ": {"at 15° from [101]": 0.43, "along b": 0.48, "at 3° from [10−1]": 0.51}, "electron_density_of_states_mass_mₑ": 0.46, "effective_density_of_conduction_states_at_300_K_per_cm3": 7.9e+18, "conduction_bottom_at": "Γ", "distance_to_the_next_conduction_band_eV": 2.32, "hole_mass_mₑ": 4.5, "hole_masses_by_direction_mₑ": {"at 4° from [10−1]": 1.9, "at 7° from [101]": 13, "along b": 14}, "hole_density_of_states_mass_mₑ": 10, "effective_density_of_valence_states_at_300_K_per_cm3": 8.3e+20, "valence_top_at": "Γ", "distance_to_the_next_valence_band_eV": 0.0}, "ground_state": {"method": "r²SCAN", "program": "dft", "energy_above_hull_meV_per_atom": 19, "magnetic_order": "none"}, "run_times": {"this_property": ["r²SCAN single point with band energies, 5 runs (14 atoms, 54 k-points): from 11 s (bands at 93 k-points) to 18 s (bands at 294 k-points) on 16 vCPUs (Intel Xeon), summing to 69 s.", "BoltzTraP2, band interpolation and Boltzmann transport (14 atoms, 3 bands, 622 irreducible k-points): 4 s on 4 vCPUs (AMD EPYC).", "Together these used 19 vCPU-minutes."]}}